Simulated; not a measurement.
{"film": "amorphous In₂O₃", "guest": "Ir", "method": "Plane-wave PAW DFT in our DFT code, at Γ, in fixed periodic cells with one added atom of the guest. Many starts were proposed by a learned potential, and r²SCAN found every structure here, with a cutoff of 330 eV, coarse grids and a held total spin. Energies are single points at those structures, with a free spin and the program's search for lower electronic states, in r²SCAN, r²SCAN+rVV10 and PBEsol at 570 eV, and in HSE06 and DD-PBE0 at 510 eV. (The cutoffs are smooth, and the program's warnings quote their upper ends, 10% higher.) Another method may prefer another site, spin or path than r²SCAN's. DD-PBE0 is PBE0 with 1/ε∞ of exact exchange, here 0.23. A full shell with a wide gap was tested for a magnetic state only in r²SCAN. There is no spin–orbit coupling, and no thermal or zero-point term. A cell's highest filled and lowest empty Kohn–Sham levels are given where they lie at the guest, shifted for its images, which can put them outside the gap.", "cells": "The film is modelled by 6 periodic cells, with no surface, which were chosen from 8 for a low energy and a wide gap. First the learned potential PET-MAD-S 1.6 quenched them from the melt at a median rate of about 60 K/ps, with springs to keep hot anions from pairing. r²SCAN, in an earlier build of our DFT code, then aged each by keeping whichever of over 100 local disturbances lowered it, and r²SCAN+rVV10 relaxed it to zero stress. This record uses 2 of them.", "check_against_measurements": "We found no measured energy of solution or charge level to check these against. Ten ions' bonds in silica, two silicate glasses and As₂Se₃ were a mean of 3.7% from those in X-ray absorption, and mostly too long, which missed our mark of 3%. The measured ions have compensating charges nearby, which these lack, and six are in a glass of another composition.", "known_errors": "Cells scatter by a median 0.14 eV, and in 10 trials another seed's first search moved the stablest energy by a mean of 0.15 eV (each about 6% of a typical one), and at worst by 0.65 eV. In cells four times as large, 9 energies at charge +1 moved by a mean of 0.02 eV (about 1%), 16 at +2 by 0.10 eV (2%), and 10 at higher charges by 0.25 eV (5%), and at worst by 0.53 eV. About a tenth of charged sites have a potential that is centred away from the guest, and can be further off. VASP's r²SCAN, at the same structures, differed from 21 energies of solution by a mean of 0.04 eV (1.5%). A search twice as hard found a site over 0.1 eV lower for 16 of 81 charges, and ended that much higher for 3. Real films have rarer and deeper sites, and other defects, than a few small cells do, and their density may differ.", "film_alone": {"atoms_in_a_cell": {"In": 42, "O": 63}, "density_g_per_cm3": 7.13, "r²SCAN_permittivity_at_Γ_as_a_median_of_three_cells": {"static": 15.25, "optical": 4.4}, "gap_at_Γ_eV": {"r²SCAN": 1.14, "r²SCAN+rVV10": 1.1, "PBEsol": 0.56, "HSE06": 2.1, "DD-PBE0": 2.64}}, "definitions": "An energy of solution is that of moving one atom from its own crystal (fcc Ir, relaxed in each semilocal method on a dense mesh), or from the vacuum, to the lowest site found in a cell. Any electrons go to or from the middle of that method's gap. A real contact sets another Fermi level, and each eV higher adds the charge × 1 eV, so a negative energy needn't mean that the metal dissolves. A charge is the whole cell's, and needn't be the guest's oxidation state. Its images are corrected by Kumagai and Oba's scheme. Charges from −1 to +3 were tried. A learned potential relaxed over 100 starts in a cell, in its voids and its bonds, and at each charge r²SCAN relaxed the lowest few and some others. The guest replaces no atom, so a slow reaction with the film could end lower. A charge has values only if r²SCAN leaves no loose electron, hole or spin in the film in at least half of the cells, though the film's own bonds may take up or give a pair of electrons. A level under 0 or over the gap lies in a band. Two of the film's atoms count as bonded up to 0.33 Å over their covalent radii's sum, unless both are Si, Ge, B or P and they share two or more N, O or C neighbours. A bond is listed as broken or made only if their distance also changes by over 0.5 Å, and a metal's contacts with metals, Si or Ge aren't listed.", "references'_moments_μB": {"the_free_atom": 3.0}, "charges_with_no_value": {"−1": "In r²SCAN an electron lies in the film, away from the guest, in most or all of the cells.", "0": "In r²SCAN an electron lies in the film, away from the guest, in most or all of the cells.", "+1": "In r²SCAN an electron lies in the film, away from the guest, in most or all of the cells.", "+2": "In r²SCAN an electron lies in the film, away from the guest, in most or all of the cells.", "+3": "In r²SCAN an electron lies in the film, away from the guest, in most or all of the cells."}, "run_times": ["the guest's starting places, by geometry alone, 2 runs: 6 s each on 4 vCPUs (AMD EPYC).", "relaxations with a learned potential, and not DFT, 20 runs (106 atoms): 6 to 17 s each on one shared H100.", "relaxations at each charge, in r²SCAN at the searches' cutoff, in our DFT code, 2 runs (106 atoms): 113 to 115 s each on one H100.", "single points in r²SCAN, then r²SCAN+rVV10, then PBEsol, with the search for lower states, in our DFT code, 4 runs (105 to 106 atoms): 98 to 255 s each on 8 vCPUs (AMD EPYC, AMD EPYC 9755).", "single points in HSE06, then DD-PBE0, with the search for lower states, in our DFT code, 2 runs (105 atoms): 24 to 28 s each on one H200.", "single points in HSE06, then DD-PBE0, with the search for lower states, in our DFT code, 2 runs (106 atoms): 29 s each on one H100.", "relaxations of the film with the guest taken out, in r²SCAN at the searches' cutoff, in our DFT code, 2 runs (105 atoms): 69 to 187 s each on 4 vCPUs (AMD EPYC 9755).", "relaxations at each charge, in r²SCAN at the searches' cutoff, in our DFT code (106 atoms): 265 s on 4 vCPUs (Intel Xeon).", "single points in r²SCAN, with the search for lower states, in our DFT code (105 atoms): 71 s on 8 vCPUs (AMD EPYC 9755).", "the free atom in r²SCAN, in our DFT code (1 atoms): 272 s on 8 vCPUs (AMD EPYC).", "the free atom in r²SCAN+rVV10, in our DFT code (1 atoms): 353 s on 8 vCPUs (AMD EPYC).", "the free atom in PBEsol, in our DFT code (1 atoms): 389 s on 8 vCPUs (AMD EPYC).", "the free atom in HSE06, in our DFT code (1 atoms): 138 s on 8 vCPUs (AMD EPYC).", "the free atom in DD-PBE0, in our DFT code (1 atoms): 111 s on 8 vCPUs (AMD EPYC).", "the guest's own crystal, relaxed in r²SCAN, in our DFT code (1 atoms): 13 s on 8 vCPUs (AMD EPYC).", "the guest's own crystal, relaxed in r²SCAN+rVV10, in our DFT code (1 atoms): 15 s on 8 vCPUs (AMD EPYC).", "the guest's own crystal, relaxed in PBEsol, in our DFT code (1 atoms): 10 s on 8 vCPUs (AMD EPYC)."]}